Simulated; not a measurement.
{"reaction": "PPh3 → PPh2 + Ph", "what": "Loss of Ph from triphenylphosphine as a radical, in the gas", "ligands": {"Ph": "phenyl"}, "about": "Each species is calculated as one uncharged molecule in vacuum, in its lowest form found, whatever its form in a real solid, liquid or vapour. Molecules are chosen to fill series, and some have never been made.", "series": ["Loss of Ph from MPh3 as a radical, in the gas", "Loss of X from PX3 as a radical, in the gas", "Loss of Ph from PPhZ2 as a radical, in the gas"], "method": {"program": "The DFT code, in Gaussian basis sets, with all electrons and scalar relativity (X2C).", "structures": "Shapes, conformers and spins were searched with the learned potential OrbMol-v2. The lowest few of each spin were then relaxed in PBE0-D3(BJ), which also gave the harmonic vibrations. That used x2c-TZVPPall on C and H, and the energies' basis on other atoms.", "energies": "Single points on those structures, each with a search for lower electronic states, in x2c-TZVPPall (quadruple zeta from K on) with added diffuse functions, and with no counterpoise correction. Open shells are unrestricted, and so is a singlet where that lowers it. Each species has the spin that is lowest in ωB97M-V, which is the main method. ωB97M(2) is a double hybrid.", "CCSD(T)": "On restricted Hartree–Fock orbitals, in x2c-TZVPPall, plus MP2's change on going to x2c-QZVPPall with added diffuse functions. Hf to Hg instead have cc-pwCVTZ-PP and cc-pwCVQZ-PP, with core potentials. The valence is correlated, with any shells just under it, and the rest is frozen. It isn't extrapolated to a complete basis.", "thermal_terms": "An ideal gas at 1 bar, of rigid rotors with PBE0-D3(BJ)'s unscaled harmonic vibrations. The entropy of modes under about 100 cm⁻¹ is damped by Grimme's formula. Only one conformer counts, so entropies and free energies of floppy molecules are rough. All the methods share these terms, and the spin–orbit shift.", "charges_and_bond_orders": "Intrinsic charges and spin populations come from the DFT code's own form of intrinsic atomic orbitals, and bond orders are Wiberg–Mayer indices in similar orbitals.", "spin_orbit_coupling": "Only degenerate radicals' first-order lowering is counted, from their PBE0 orbitals, or for a free atom from the DFT code's built-in PBE atom."}, "check_against_measurements": "This reaction counts as unchecked, as the check had too few cases like it. On 36 measured main-group bond enthalpies (nearly all to H, halogens or alkyls, and none of them to Ga or In), ωB97M-V is off by a mean of 10 kJ/mol (3.1%), and passes the marks that were set beforehand.", "check_of_the_search": "Of 139 random reactions that were searched again, with 2.5 times the effort and other random starts, 0 of 263 species and 2 of 32 saddles came out over 4 kJ/mol lower. The largest fall in a barrier was 41 kJ/mol (13%). The reaction enthalpies moved by a mean of 0.1 kJ/mol (0.04%). That leaves out 1 whose repeat hadn't ended.", "products_less_reactants": {"enthalpy_at_298_K_kJ_per_mol": {"ωB97M-V": 344.6, "PBE0-D3(BJ)": 329.0, "r²SCAN-D4": 305.0, "ωB97M(2)": 350.0, "CCSD(T)": 339.5}, "agreement": "The 5 values agree on its sign. They span 45 kJ/mol, or 13% of ωB97M-V's.", "its_parts_kJ_per_mol": {"ωB97M-V electronic energy": 356.0, "spin–orbit shift": 0.0, "PBE0-D3(BJ) zero-point energy": -12.0, "heating to 298 K": 0.6}, "PBE0-D3(BJ)_entropy_at_298_K_J_per_mol_K": 202, "ωB97M-V_Gibbs_energy_at_1_bar_kJ_per_mol": {"298 K": 284, "500 K": 241, "700 K": 197}, "D3(BJ)_dispersion's_part_of_PBE0's_value_kJ_per_mol": 25.5}, "the_broken_bond_in_PBE0-D3(BJ)": {"ligand": "Ph", "distances_Å": {"P–C": 1.829}, "bond_order": 0.95, "relaxed_force_constant_N_per_m": 298, "ligand's_intrinsic_charge_e": -0.18, "ligand's_Bader_charge_e": -0.54, "electronic_energy_to_part_the_unrelaxed_fragments_kJ_per_mol": 360, "their_relaxation_afterwards_kJ_per_mol": {"the rest": -9, "the ligand": -11}}, "ceilings_on_the_rate": {"method": "A rough ceiling, as no path was searched: the equilibrium constant, times the rate at which the two products would rejoin if every collision of hard spheres 5 Å across did so, and at most kT/h. A barrier to rejoining, a change of spin or the need to line up makes the real rate lower, perhaps by powers of ten. It's the forward rate alone, in the high-pressure limit, so a small molecule at a reactor's pressure can be far slower, and a surface far faster. The rates aren't checked against measurements, and an error of 10 kJ/mol changes one 8-fold at 300 °C. The methods share their entropies, whose error can be tenfold too, and isn't in the spread.", "200 °C": {"log10_of_the_rate_per_s": {"ωB97M-V": -17.5, "PBE0-D3(BJ)": -15.8, "r²SCAN-D4": -13.1, "ωB97M(2)": -18.1, "CCSD(T)": -16.9}, "spread_across_methods_in_powers_of_ten": 5.0, "in_ωB97M-V": {"set_by": "the products' parting", "ΔH_kJ_per_mol": 343, "log10_of_the_prefactor_of_exp(−ΔH/RT)_per_s": 20.4}}, "300 °C": {"log10_of_the_rate_per_s": {"ωB97M-V": -10.8, "PBE0-D3(BJ)": -9.4, "r²SCAN-D4": -7.2, "ωB97M(2)": -11.3, "CCSD(T)": -10.4}, "spread_across_methods_in_powers_of_ten": 4.1, "in_ωB97M-V": {"set_by": "the products' parting", "ΔH_kJ_per_mol": 342, "log10_of_the_prefactor_of_exp(−ΔH/RT)_per_s": 20.4}}, "400 °C": {"log10_of_the_rate_per_s": {"ωB97M-V": -6.1, "PBE0-D3(BJ)": -4.9, "r²SCAN-D4": -3.1, "ωB97M(2)": -6.5, "CCSD(T)": -5.7}, "spread_across_methods_in_powers_of_ten": 3.5, "in_ωB97M-V": {"set_by": "the products' parting", "ΔH_kJ_per_mol": 341, "log10_of_the_prefactor_of_exp(−ΔH/RT)_per_s": 20.3}}}, "species": [{"species": "PPh3", "name": "triphenylphosphine", "formula": "C18H15P", "spin": "singlet", "starts_relaxed": {"by the learned potential": 32, "by DFT, until clearly higher": 1}, "in_PBE0-D3(BJ)": {"bonds_to_the_centre": [{"ligand": "Ph", "count": 3, "distances_Å": {"P–C": 1.829}, "bond_order": 0.95, "relaxed_force_constant_N_per_m": 298, "ligand's_intrinsic_charge_e": -0.18}], "angles_degrees": {"C–P–C": [102]}, "centre's_charge_e": {"intrinsic": 0.55, "Bader": 1.63}, "dipole_moment_D": 1.46, "highest_filled_level_eV": -6.18, "orbital_gap_eV": 5.42, "zero_point_energy_kJ_per_mol": 722.3, "entropy_at_298_K_J_per_mol_K": 516, "strongest_harmonic_infrared_bands_[cm⁻¹,km/mol]": [[509, 53], [720, 116], [769, 73], [1476, 36], [3211, 88]], "atoms_Å": "P 0.000 0.000 0.000; C 1.032 2.324 -1.065; C 1.971 3.318 -1.286; C 3.189 3.282 -0.622; C 3.462 2.246 0.258; C 2.527 1.243 0.468; C 1.303 1.269 -0.195; H 0.075 2.363 -1.574; H 1.748 4.128 -1.970; H 3.921 4.064 -0.785; H 4.409 2.215 0.783; H 2.750 0.434 1.153; C -0.568 -2.115 -1.676; C -0.352 -3.026 -2.696; C 0.808 -2.956 -3.455; C 1.750 -1.975 -3.183; C 1.540 -1.071 -2.152; C 0.381 -1.134 -1.384; H -1.482 -2.161 -1.095; H -1.095 -3.786 -2.906; H 0.975 -3.662 -4.259; H 2.656 -1.914 -3.774; H 2.283 -0.311 -1.943; C 1.387 -2.107 1.336; C 1.820 -2.763 2.479; C 1.501 -2.266 3.734; C 0.737 -1.113 3.843; C 0.293 -0.466 2.702; C 0.622 -0.948 1.435; H 1.646 -2.499 0.360; H 2.413 -3.666 2.388; H 1.841 -2.780 4.625; H 0.478 -0.722 4.820; H -0.318 0.426 2.790"}}, {"species": "PPh2", "name": "diphenylphosphorus", "formula": "C12H10P", "spin": "doublet", "⟨S²⟩_in_ωB97M-V": 0.766, "starts_relaxed": {"by the learned potential": 32, "by DFT, until clearly higher": 1}, "in_PBE0-D3(BJ)": {"bonds_to_the_centre": [{"ligand": "Ph", "count": 2, "distances_Å": {"P–C": 1.803}, "bond_order": 1.06, "relaxed_force_constant_N_per_m": 295, "ligand's_intrinsic_charge_e": -0.17}], "angles_degrees": {"C–P–C": [104]}, "centre's_charge_e": {"intrinsic": 0.35, "Bader": 1.16}, "centre's_intrinsic_spin_population": 0.8, "dipole_moment_D": 1.69, "highest_filled_level_eV": -5.54, "orbital_gap_eV": 2.8, "zero_point_energy_kJ_per_mol": 479.7, "entropy_at_298_K_J_per_mol_K": 430, "strongest_harmonic_infrared_bands_[cm⁻¹,km/mol]": [[712, 74], [759, 60], [1109, 28], [3207, 26], [3215, 34]], "atoms_Å": "P 0.000 0.000 0.000; C -0.473 -2.553 0.871; C -1.175 -3.581 1.474; C -2.463 -3.362 1.943; C -3.040 -2.106 1.809; C -2.343 -1.078 1.200; C -1.048 -1.285 0.709; H 0.535 -2.727 0.510; H -0.717 -4.557 1.579; H -3.013 -4.166 2.418; H -4.039 -1.926 2.188; H -2.799 -0.100 1.114; C -0.778 2.463 -0.912; C -1.575 3.380 -1.575; C -2.771 2.975 -2.149; C -3.161 1.645 -2.061; C -2.371 0.727 -1.393; C -1.166 1.122 -0.796; H 0.159 2.783 -0.469; H -1.261 4.415 -1.644; H -3.394 3.691 -2.670; H -4.087 1.321 -2.522; H -2.680 -0.309 -1.343"}}, {"species": "Ph", "name": "phenyl radical", "formula": "C6H5", "smiles": "[c]1ccccc1", "spin": "doublet", "⟨S²⟩_in_ωB97M-V": 0.759}], "run_times": ["search over shapes, conformers and spins, with the learned potential OrbMol-v2, 3 runs (11 to 34 atoms): 17 to 124 s each on 4 vCPUs (AMD EPYC).", "PBE0-D3(BJ) relaxations and vibrations, in the DFT code (34 atoms): 294 s on 16 vCPUs (AMD EPYC).", "single points in four functionals, with PBE0's charges and bond orders, in the DFT code (34 atoms): 272 s on 16 vCPUs (AMD EPYC).", "PBE0-D3(BJ) relaxations and vibrations, in the DFT code (23 atoms): 295 s on 8 vCPUs (AMD EPYC).", "single points in four functionals, with PBE0's charges and bond orders, in the DFT code (23 atoms): 150 s on 8 vCPUs (AMD EPYC).", "PBE0-D3(BJ) relaxations and vibrations, in the DFT code (11 atoms): 28 s on 4 vCPUs (AMD EPYC).", "single points in four functionals, with PBE0's charges and bond orders, in the DFT code (11 atoms): 41 s on 4 vCPUs (AMD EPYC).", "CCSD(T) in a triple-zeta basis, and MP2 in a quadruple-zeta one, in the DFT code, 2 runs (23 to 34 atoms): 92 to 100 s each on one H200.", "CCSD(T) in a triple-zeta basis, and MP2 in a quadruple-zeta one, in the DFT code (11 atoms): 76 s on 16 vCPUs (AMD EPYC).", "PBE0-D3(BJ) single points of the two unrelaxed fragments, in the DFT code (23 atoms): 8 s on 16 vCPUs (AMD EPYC)."]}